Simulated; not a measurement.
{"reaction": "[CoF(H₂O)₅]²⁺ + F⁻ ⇌ [CoF₂(H₂O)₄]⁺ + H₂O", "what": "Binding of F⁻, to give Co(III) with 2 × fluoride, at a net charge of +1", "ligand": {"name": "fluoride", "as_a_neutral_molecule": "HF", "SMILES_without_its_movable_protons,_and_with_its_donors_numbered": "[F-:1]"}, "about": "An equilibrium in water at 25 °C and infinite dilution, of the sort that decides what wet etches, cleans and polishes dissolve and keep in solution. A complex here has one central atom, and is given in its lowest form found, with whatever number of bound waters that has. Ions and ligands are crossed to fill series, so many of these species would really precipitate, polymerise or react further, or form too slowly to be seen, and none of that is considered.", "series": ["Binding of F⁻, to give M(III) with 2 × fluoride, at a net charge of +1", "Binding of L, with a charge of −1, to give Co(III) with 2 × L, at a net charge of +1", "Binding of F⁻, to give Co(III) with n × fluoride, at a net charge of +3 − n"], "method": {"solvent": "There are two models of the water, both inside a continuum. The fuller one gives each solute 12 explicit outer waters, beyond any that are bound to its centre. The other has no outer waters. The continuum has no hydrogen bonds, and hydrates small or highly charged ions too weakly, so without outer waters a reaction that neutralises charge is often too favourable by many powers of ten.", "structures": "The learned potential OrbMol-v2, with a cheap continuum and corrections from DFT, searched the number of bound waters, the donors, the protons' places, the shape and the conformation. The lowest forms were then relaxed in B3LYP-D4 by PySCF, in C-PCM water with SMD's radii, with def2-SVP on H to F, def2-TZVP on heavier atoms (less the main groups' f functions), and diffuse functions on N, chalcogens and halogens. They were ranked by their free energy in ωB97M-V, the main method, less 8 kJ/mol for each bound water, which is our estimate of its gain from outer waters. The lowest was given outer waters, as were any close second and any likely form with one or two more bound waters, which may last only among outer ones. The lowest of those was then taken, by that method and the potential's vibrations, or by DFT's own where those were in doubt. It's used in every method. The model with no outer waters uses the form from which that cluster was begun, which needn't be its own lowest. Except under its clusters, a species is described below as it is with no outer waters.", "outer_waters": "The learned potential searched about 250 arrangements of the outer waters on that form, and B3LYP-D4 relaxed the whole of the likeliest cluster in which the solute keeps its protons and ligands. Its vibrations are from one-sided differences of DFT's forces, less the potential's estimate of their anharmonic error. A solute X has the chemical potential of X(H₂O)₁₂, less that of (H₂O)₁₂ at a twelfth of the liquid's concentration. One minimum so stands for the liquid's many arrangements. Bound waters may come off as it relaxes, which leaves more than 12 outer ones, and those further ones are subtracted at water's own chemical potential. The solute's conformation isn't searched again among the waters, so it may keep an inner hydrogen bond that they would really open. A free ligand, or an ion with only water's ligands, usually has the mean of two or three independent searches. Any CCSD(T) value with outer waters is ωB97M-V's, plus what CCSD(T) changes in the reaction without them, in which each proton is for this counted as H₃O⁺ less H₂O. There is none if a species has another form among the waters.", "free_energies": "All methods share the terms for nuclear motion: a rigid rotor with B3LYP-D4's unscaled harmonic vibrations, from differences of its forces, with Grimme's free-rotor entropy for modes under about 100 cm⁻¹. Small imaginary wavenumbers, which waters' nearly free turns often give, count as real. The terms include the spin's multiplicity and the symmetry number, which for a complex and its clusters is that of its donors on the nearest ideal polyhedron, halved if it's chiral and its ligand isn't. A linear complex has the whole molecule's, if that is larger. Other forms, conformers and orbital degeneracy aren't counted. Solutes are at 1 mol/L, and water is the pure liquid.", "stand_ins": "So it searched again, with a closed-shell element standing in for the centre, for the forms of [CoF(H₂O)₅]²⁺, and for the forms of [CoF₂(H₂O)₄]⁺. DFT relaxed both results with the real element, and the second was taken if it was clearly lower or a new form.", "energies": "Final energies are single points by PySCF, in the def2-TZVPD basis with density fitting, in SMD's continuum of water at 25 °C, with SMD18's radii for Br and I and at least 2 Å for each metal. Elements past Kr have def2's scalar-relativistic core potentials, and there is no other relativity, no spin–orbit coupling and no counterpoise correction. The second continuum is C-PCM, with 1.2 times the van der Waals radii (1.32 Å for H, and at least 2.4 Å for metals) and no surface tensions. The values in a vacuum are on the same structures. There most ions with two or more negative charges don't bind their last electrons, which only the basis holds in. CCSD(T) is a composite estimate of its basis limit in a vacuum, with ωB97M-V's solvation energy added: Hartree–Fock in quadruple zeta, MP2's correlation extrapolated from triple and quadruple zeta (both by PySCF), and Psi4's DLPNO-CCSD(T) less its local MP2 in triple zeta, with its normal cut-offs, but for a tight one on pairs and looser ones on triples. The bases are jun-cc-pV(n+d)Z for H, B to F and Al to Cl, cc-pwCVnZ for the d block, and aug-cc-pwCVnZ less its highest diffuse shell for the heavier p block, with core potentials from Cu on. The d block's outer cores and the heavier p block's d shells are correlated, and other cores are frozen. On 14 small reactions of ours, the local approximation was 0.014 eV (0.6% of their mean size) from canonical CCSD(T) on average, and at most 0.04 eV (3%), and bound every complex a little too weakly.", "water": "With outer waters, a water molecule's chemical potential is the step from (H₂O)₁₂ to (H₂O)₁₃, by the means of about 16 searches of each. Without them, it's that of one molecule in the continuum, at 55.34 mol/L.", "properties": "Charges, spins and Wiberg's bond orders are of ωB97M-V's orbitals in SMD, in intrinsic atomic orbitals that are built on the free atoms' Hartree–Fock orbitals. The frontier levels are that calculation's too, where the lowest empty one is often a diffuse state, and the dipole is about the centre of mass.", "tests": "Of 464 species that were searched again with twice the starts, 13 came out over 14 kJ/mol lower with outer waters, which is 2.5 powers of ten in a constant, and 13 as much higher. The largest fall was 25 kJ/mol. Of 925 searches of outer waters on ions that had several, 1 ended over 25 kJ/mol above their middle one, or the lower of two. Such a stray is left out, but wouldn't be noticed in a complex with a ligand, which nearly always has only one. In 189 reactions with no outer waters, ωB97M-V/def2-QZVPPD was 2.9 kJ/mol from the main method on average (4.2% of their free energies' mean size). In 189 reactions with no outer waters, ωB97M-V by Psi4 was 0.9 kJ/mol from the main method on average (1.3% of their free energies' mean size).", "runs": "The runs below include those on rival forms, whose warnings needn't apply to the forms that are used."}, "results": [{"model": "with 12 outer waters", "equation": "[CoF(H₂O)₅]²⁺ + F⁻ ⇌ [CoF₂(H₂O)₄]⁺ + H₂O", "known_error": "Against 553 binding constants that were measured, or follow from measured constants, ωB97M-V's values with 12 outer waters were 2.5 powers of ten off on average (50% of their mean size), with a mean error of +1.8. The other methods' average misses were: PBE0-D3(BJ) 3.3, r²SCAN-D4 2.9, CCSD(T) 2.5 (on 131). Between like-charged cases that differ only in the ion or the ligand, the 2741 changes were off by 67% of their measured mean size, and 92% of the 1754 of a power of ten or more had the right sign. Within one oxidation state, the 2708 changes were off by 67% of their measured mean size, and 92% of the 1736 of a power of ten or more had the right sign. The check of ωB97M-V, whose marks were 2 powers of ten, 50% and 85%, was missed. For the 270 with a ligand that we class, like this one, as binding by one donor, the mean error was +0.3, with a standard deviation of 1.9. For the 137 with this case's charges, the mean error was +1.3, with a standard deviation of 2.0. For the 2 with this ion, the mean error was +4.0. For the 44 with this ligand, the mean error was +0.1, with a standard deviation of 1.5.", "scatter": "Independent searches of one solute's outer waters scatter by about 6 kJ/mol, which here is a standard deviation of about 1.5 in the value.", "log₁₀ K of binding": {"ωB97M-V": -0.3, "PBE0-D3(BJ)": -0.7, "r²SCAN-D4": -1.2, "CCSD(T)": 0.9}, "agreement": "The 4 methods differ in sign, and span 2.1. They share the structures and the model of the water, whose errors aren't in that spread."}, {"model": "with no outer waters", "equation": "[CoF(H₂O)₅]²⁺ + F⁻ ⇌ [CoF₂(H₂O)₄]⁺ + H₂O", "known_error": "Against 553 binding constants that were measured, or follow from measured constants, ωB97M-V's values with no outer waters were 9.3 powers of ten off on average (185% of their mean size), with a mean error of +9.3. The other methods' average misses were: PBE0-D3(BJ) 10.0, r²SCAN-D4 10.1, LC-ωPBE-D3(BJ) 10.4, CCSD(T) 9.1 (on 188). Between like-charged cases that differ only in the ion or the ligand, the 2741 changes were off by 121% of their measured mean size, and 93% of the 1754 of a power of ten or more had the right sign. Within one oxidation state, the 2708 changes were off by 120% of their measured mean size, and 93% of the 1736 of a power of ten or more had the right sign. The check of ωB97M-V, whose marks were 2 powers of ten, 50% and 85%, was missed. For the 270 with a ligand that we class, like this one, as binding by one donor, the mean error was +6.9, with a standard deviation of 5.1. For the 137 with this case's charges, the mean error was +7.7, with a standard deviation of 4.2. For the 2 with this ion, the mean error was +27.5. For the 44 with this ligand, the mean error was +14.4, with a standard deviation of 3.7.", "log₁₀ K of binding": {"ωB97M-V": 19.2, "PBE0-D3(BJ)": 19.0, "r²SCAN-D4": 20.0, "LC-ωPBE-D3(BJ)": 18.1, "CCSD(T)": 20.3}, "agreement": "The 5 methods agree in sign, and span 2.2, or 11% of ωB97M-V's value. They share the structures and the model of the water, whose errors aren't in that spread.", "in_another_continuum": {"ωB97M-V in C-PCM": 24.0}}], "free_energy's_parts_kJ_per_mol": {"ωB97M-V energy in a vacuum": -1067.9, "ωB97M-V SMD solvation": 967.6, "B3LYP-D4 nuclear motion, with spin and symmetry": -9.1, "total with no outer waters": -109.4, "ωB97M-V change to the model with outer waters": 110.9, "total with 12 outer waters": 1.5}, "species": [{"species": "[CoF(H₂O)₅]²⁺", "spin": "singlet", "spins_tried": ["singlet", "quintet"], "coordination_number": 6, "shape": "octahedral", "opposite_each_other": ["F and H₂O", "H₂O and H₂O", "H₂O and H₂O"], "bonds_to_the_centre": [{"donor": "F", "B3LYP-D4_lengths_Å": [1.807], "ωB97M-V_bond_orders": [0.47]}, {"donor": "H₂O", "B3LYP-D4_lengths_Å": [1.914, 1.916, 1.918, 1.922, 1.939], "ωB97M-V_bond_orders": [0.35, 0.36, 0.35, 0.35, 0.3]}], "ωB97M-V_charges_e": {"Co": 1.55, "F": -0.66, "H₂O, on average": 0.22}, "most_positive_proton": {"on": "O", "ωB97M-V_charge_e": 0.456, "B3LYP-D4_bond_length_Å": 0.976}, "ωB97M-V_levels_eV": {"highest filled": -12.434, "lowest empty": -1.169}, "ωB97M-V_dipole_D": 7.07, "ωB97M-V_SMD_solvation_energy_kJ_per_mol": -1010.8, "CCSD_T1_diagnostic": 0.0258, "B3LYP-D4_zero_point_energy_kJ_per_mol": 350.0, "symmetry_number": 4, "searched": {"relaxations by the learned potential": 792, "constitutions ranked by DFT": 19, "forms that DFT began to relax": 22}, "other_forms": [{"form": "[CoF(H₂O)₅]²⁺", "spin": "quintet", "shape": "octahedral", "donors": {"F": 1, "H₂O": 5}, "free_energy_above_it_with_no_outer_waters_kJ_per_mol": {"ωB97M-V": 19.2, "PBE0-D3(BJ)": -20.4, "r²SCAN-D4": 12.9, "LC-ωPBE-D3(BJ)": 13.5}}], "its_clusters_with_outer_waters": [{"hydrogen_bonds_given_to_the_outer_waters": 9, "hydrogen_bonds_taken_from_them": 3, "ωB97M-V_charge_on_them_e": 0.73, "B3LYP-D4_bonds_to_the_centre_Å": {"F": [1.859], "H₂O": [1.907, 1.915, 1.919, 1.92, 1.926]}, "ωB97M-V_chemical_potential_less_that_with_no_outer_waters_kJ_per_mol": -88.4}]}, {"species": "F⁻", "spin": "singlet", "ωB97M-V_most_negative_donor's_charge_e": -1.0, "ωB97M-V_levels_eV": {"highest filled": -10.196, "lowest empty": 3.901}, "ωB97M-V_dipole_D": 0.0, "ωB97M-V_SMD_solvation_energy_kJ_per_mol": -358.7, "CCSD_T1_diagnostic": 0.0207, "B3LYP-D4_zero_point_energy_kJ_per_mol": 0.0, "symmetry_number": 1, "its_clusters_with_outer_waters": [{"hydrogen_bonds_given_to_the_outer_waters": 0, "hydrogen_bonds_taken_from_them": 5, "ωB97M-V_charge_on_them_e": -0.36, "ωB97M-V_chemical_potential_less_that_with_no_outer_waters_kJ_per_mol": -73.5}, {"hydrogen_bonds_given_to_the_outer_waters": 0, "hydrogen_bonds_taken_from_them": 4, "ωB97M-V_charge_on_them_e": -0.35, "ωB97M-V_chemical_potential_less_that_with_no_outer_waters_kJ_per_mol": -68.4}, {"hydrogen_bonds_given_to_the_outer_waters": 0, "hydrogen_bonds_taken_from_them": 4, "ωB97M-V_charge_on_them_e": -0.33, "ωB97M-V_chemical_potential_less_that_with_no_outer_waters_kJ_per_mol": -70.5}]}, {"species": "[CoF₂(H₂O)₄]⁺", "spin": "singlet", "spins_tried": ["singlet", "quintet"], "coordination_number": 6, "shape": "octahedral", "opposite_each_other": ["F and F", "H₂O and H₂O", "H₂O and H₂O"], "bonds_to_the_centre": [{"donor": "F", "B3LYP-D4_lengths_Å": [1.83, 1.831], "ωB97M-V_bond_orders": [0.4, 0.4]}, {"donor": "H₂O", "B3LYP-D4_lengths_Å": [1.92, 1.921, 1.926, 1.927], "ωB97M-V_bond_orders": [0.34, 0.34, 0.34, 0.34]}], "ωB97M-V_charges_e": {"Co": 1.57, "F, on average": -0.71, "H₂O, on average": 0.21}, "most_positive_proton": {"on": "O", "ωB97M-V_charge_e": 0.451, "B3LYP-D4_bond_length_Å": 0.975}, "ωB97M-V_levels_eV": {"highest filled": -11.761, "lowest empty": -0.747}, "ωB97M-V_dipole_D": 5.05, "ωB97M-V_SMD_solvation_energy_kJ_per_mol": -371.1, "CCSD_T1_diagnostic": 0.025, "B3LYP-D4_zero_point_energy_kJ_per_mol": 283.2, "symmetry_number": 8, "searched": {"relaxations by the learned potential": 792, "constitutions ranked by DFT": 24, "forms that DFT began to relax": 24}, "other_forms": [{"form": "[CoF₂(H₂O)₄]⁺", "spin": "quintet", "shape": "octahedral", "donors": {"F": 2, "H₂O": 4}, "free_energy_above_it_with_no_outer_waters_kJ_per_mol": {"ωB97M-V": -7.5, "PBE0-D3(BJ)": -47.5, "r²SCAN-D4": -16.8, "LC-ωPBE-D3(BJ)": -13.7}}], "B3LYP-D4_harmonic_wavenumbers_cm⁻¹": "112 119 135 145 166 190 194 201 212 223 232 262 269 418 440 488 490 516 569 627 658 671 677 774 775 788 833 1564 1571 1590 1590 3691 3693 3696 3702 3763 3764 3769 3772", "B3LYP-D4_atoms_Å": "Co 0.000 0.000 0.000; F -0.487 -1.737 -0.310; F 0.470 1.746 0.288; O 1.834 -0.552 0.211; O -0.202 -0.262 1.898; O -1.838 0.545 -0.119; O 0.293 0.223 -1.886; H -0.144 -0.488 -2.389; H -2.307 0.149 -0.875; H -1.130 -0.428 2.148; H 1.889 -1.522 0.113; H 0.054 0.556 2.364; H 2.406 -0.185 -0.489; H -1.901 1.512 -0.229; H -0.058 1.064 -2.233", "forms_compared_with_outer_waters": {"about": "Each is from its own search, and as DFT left it. Their free energies are by ωB97M-V and the learned potential's vibrations, and are unsure by about 10 kJ/mol. ", "forms": [{"form": "[CoF₂(H₂O)₄]⁺", "spin": "singlet", "shape": "octahedral", "donors": {"F": 2, "H₂O": 4}, "free_energy_kJ_per_mol": 0}, {"form": "[CoF₂(H₂O)₄]⁺", "spin": "quintet", "shape": "octahedral", "donors": {"F": 2, "H₂O": 4}, "free_energy_kJ_per_mol": 22}]}, "its_clusters_with_outer_waters": [{"hydrogen_bonds_given_to_the_outer_waters": 7, "hydrogen_bonds_taken_from_them": 3, "ωB97M-V_charge_on_them_e": 0.49, "B3LYP-D4_bonds_to_the_centre_Å": {"F": [1.843, 1.869], "H₂O": [1.912, 1.914, 1.928, 1.93]}, "ωB97M-V_chemical_potential_less_that_with_no_outer_waters_kJ_per_mol": -57.3}], "the_first_cluster's_B3LYP-D4_atoms_Å": "Co 0.000 0.000 0.000; F -0.791 -1.688 0.131; F 0.798 1.647 -0.216; O 1.765 -0.774 -0.092; O 0.235 0.126 1.895; O -1.712 0.837 0.162; O -0.182 -0.177 -1.911; H -0.928 -0.770 -2.103; H -2.512 0.272 -0.048; H -0.192 -0.620 2.426; H 1.745 -1.760 -0.013; H -0.147 0.975 2.270; H 2.236 -0.543 -0.953; H -1.814 1.692 -0.349; H -0.370 0.692 -2.391; O -0.676 2.389 2.980; H -1.638 2.367 3.093; H -0.515 3.061 2.273; O -0.077 3.905 0.769; H 0.586 4.612 0.767; H 0.368 3.103 0.392; O 0.985 -3.815 3.121; H 1.835 -3.623 3.547; H 1.159 -3.739 2.154; O -3.959 -0.535 -0.177; H -3.783 -1.276 0.448; H -4.078 -0.957 -1.042; O 2.200 2.342 -3.125; H 2.494 2.583 -4.017; H 1.216 2.335 -3.171; O 1.204 -3.394 0.393; H 0.313 -3.011 0.229; H 1.317 -4.108 -0.253; O -2.885 -2.382 1.581; H -3.096 -3.323 1.484; H -2.096 -2.225 1.009; O -0.809 -1.742 3.429; H -0.181 -2.504 3.372; H -1.622 -2.048 2.977; O 3.091 -0.089 -2.262; H 2.956 -0.720 -2.986; H 2.763 0.780 -2.612; O -0.569 2.115 -3.107; H -1.060 2.102 -3.943; H -1.128 2.617 -2.455; O -1.961 3.180 -1.085; H -1.405 3.710 -0.471; H -2.863 3.583 -1.098; O -4.463 4.284 -1.113; H -4.761 4.538 -2.001; H -5.143 3.669 -0.795"}], "run_times": ["a search by a learned potential (OrbMol-v2, with a cheap continuum), with single points by B3LYP-D4 in C-PCM water in PySCF, 7 runs (3 to 20 atoms): 18 to 247 s each on 8 vCPUs (AMD EPYC, Intel Xeon).", "relaxation of the likeliest forms by B3LYP-D4 in C-PCM water, in PySCF, 10 runs (15 to 20 atoms): 135 to 881 s each on 8 vCPUs (AMD EPYC, Intel Xeon).", "a search by a learned potential (OrbMol-v2, with a cheap continuum), with single points and forces by B3LYP-D4 in C-PCM water in PySCF, 4 runs (15 to 17 atoms): 110 to 154 s each on 8 vCPUs (Intel Xeon).", "a search by a learned potential (OrbMol-v2, with a cheap continuum and a closed-shell stand-in for the centre), with single points and forces by B3LYP-D4 in C-PCM water in PySCF, 2 runs (15 to 17 atoms): 188 to 244 s each on 8 vCPUs (Intel Xeon).", "relaxation of the likeliest forms by B3LYP-D4 in C-PCM water, in PySCF (3 atoms): 17 s on 4 vCPUs (AMD EPYC).", "vibrations by B3LYP-D4 in C-PCM water, in PySCF (3 atoms): 5 s on 4 vCPUs (AMD EPYC).", "def2-TZVPD single points in PySCF, in four functionals in SMD water, and in ωB97M-V also in C-PCM and a vacuum, 19 runs (1 to 17 atoms): 8 to 593 s each on 4 vCPUs (AMD EPYC, Intel Xeon).", "vibrations by B3LYP-D4 in C-PCM water, in PySCF, 5 runs (15 to 17 atoms): 159 to 335 s each on 16 vCPUs (AMD EPYC, Intel Xeon).", "a search of outer waters by a learned potential (OrbMol-v2, with a cheap continuum), 6 runs (37 to 53 atoms): 409 to 985 s each on 32 vCPUs (AMD EPYC, Intel Xeon).", "relaxation with outer waters by B3LYP-D4 in C-PCM water, in PySCF, 6 runs (37 to 53 atoms): 219 to 1,038 s each on 16 vCPUs (AMD EPYC).", "vibrations with outer waters by B3LYP-D4 in C-PCM water, in PySCF, 7 runs (37 to 53 atoms): 590 to 2,022 s each on 32 vCPUs (AMD EPYC, Intel Xeon).", "def2-TZVPD single points in PySCF, in three functionals in SMD water, 3 runs (51 to 53 atoms): 1,201 to 1,685 s each on 16 vCPUs (AMD EPYC).", "single point by B3LYP-D4 in C-PCM water, in PySCF (1 atoms): 10 s on 4 vCPUs (AMD EPYC).", "def2-TZVPD single points in PySCF, in three functionals in SMD water, 3 runs (37 atoms): 510 to 528 s each on 8 vCPUs (AMD EPYC)."]}